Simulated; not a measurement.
{"formula": "CaNiZn2", "space_group": "Cmcm", "property": "Bader charges", "method": {"name": "r²SCAN, with Bader's analysis of the density", "program": "our DFT code", "known_error": "In our tests on over 100 crystals, our DFT code's and VASP's mean charges of an element differed by 0.01 e in the median, and by about 0.3 e at most, in perchlorates, where our DFT code's match a calculation with all the electrons."}, "notes": ["A Bader charge is not an oxidation state: in a salt it's usually smaller, and in an alloy it also counts how the atoms share the space.", "Our own script averages the atoms' charges, and gives any maximum of the density on a bond between two like atoms of a non-metal or metalloid to those atoms.", "Electrons between the atoms, as in an electride, count as an atom's unless the density has a maximum there."], "values": {"mean_charges_e": {"Ca": 1.36, "Ni": -0.76, "Zn": -0.3}, "mean_basin_volumes_Å3": {"Ca": 14.5, "Ni": 17.6, "Zn": 19.8}}, "structure": {"cell": {"a": 3.949, "b": 10.183, "c": 7.14}, "sites": [["Ca", "4c", 0, 0.051, 0.25], ["Ni", "4c", 0, 0.7717, 0.25], ["Zn", "8f", 0, 0.3281, 0.0629]], "relaxed_in": "r²SCAN", "starting_structure": "a calculated one from the Alexandria database"}, "ground_state": {"method": "r²SCAN", "program": "our DFT code", "energy_above_hull_meV_per_atom": 23, "magnetic_order": "none"}, "run_times": {"this_property": ["Our DFT code, r²SCAN single point with Bader charges (8 atoms, 600 k-points): 34 s on 4 vCPUs (AMD EPYC)."]}}